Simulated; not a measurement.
{"reaction": "WOCl4(AsH3) → WOCl4 + AsH3", "what": "Loss of AsH3 from (arsine)tetrachlorooxotungsten as a neutral molecule, in the gas", "ligands": {"AsH3": "arsine"}, "about": "Each species is calculated as one uncharged molecule in vacuum, in its lowest form found, whatever its form in a real solid, liquid or vapour. Molecules are chosen to fill series, and some have never been made.", "series": ["Loss of L from WOCl4L as a neutral molecule, in the gas"], "method": {"program": "Our DFT code, in Gaussian basis sets, with all electrons and scalar relativity (X2C).", "structures": "Shapes, conformers and spins were searched with the learned potential OrbMol-v2. The lowest few of each spin were then relaxed in PBE0-D3(BJ), which also gave the harmonic vibrations. That used x2c-TZVPPall on C and H, and the energies' basis on other atoms.", "energies": "Single points on those structures, each with a search for lower electronic states, in x2c-TZVPPall (quadruple zeta from K on) with added diffuse functions, and with no counterpoise correction. Open shells are unrestricted, and so is a singlet where that lowers it. Each species has the spin that is lowest in ωB97M-V, which is the main method. ωB97M(2) is a double hybrid.", "CCSD(T)": "On restricted Hartree–Fock orbitals, in x2c-TZVPPall, plus MP2's change on going to x2c-QZVPPall with added diffuse functions. Hf to Hg instead have cc-pwCVTZ-PP and cc-pwCVQZ-PP, with core potentials. The valence is correlated, with any shells just under it, and the rest is frozen. It isn't extrapolated to a complete basis.", "ωB97M-V in PySCF": "A repeat in a second code, PySCF, on the same structures, in def2-TZVPPD, which has core potentials beyond Kr and otherwise no relativity.", "thermal_terms": "An ideal gas at 1 bar, of rigid rotors with PBE0-D3(BJ)'s unscaled harmonic vibrations. The entropy of modes under about 100 cm⁻¹ is damped by Grimme's formula. Only one conformer counts, so entropies and free energies of floppy molecules are rough. All the methods share these terms, and the spin–orbit shift.", "charges_and_bond_orders": "Intrinsic charges and spin populations come from our DFT code's own form of intrinsic atomic orbitals, and bond orders are Wiberg–Mayer indices in similar orbitals.", "spin_orbit_coupling": "Its shift is that of self-consistent two-component PBE0, in a triple-zeta basis with spin–orbit core potentials on heavy atoms. A light degenerate radical has its first-order lowering instead, and a free F, Cl or Br atom has its hydride's shift plus that lowering (an atom's from our DFT code's built-in PBE atom)."}, "check_against_measurements": "On 25 measured binding enthalpies of neutral ligands (mostly CO on transition metals, and amines and ethers on group 13), ωB97M-V is off by a mean of 13 kJ/mol (12%), and misses the marks that were set beforehand. Its changes between like molecules are 52% off, and 23 of the 27 clear ones have the right sign. The other methods' mean errors are PBE0-D3(BJ) 14% (a miss), r²SCAN-D4 17% (a miss), ωB97M(2) 27% (a miss), CCSD(T) 9.9% on 18. CCSD(T)'s leaves out 2 cases with a free Cu atom or opposed spins, withheld by a rule made after this check showed that such values can be far off.", "check_of_the_search": "Of 139 random reactions that were searched again, with 2.5 times the effort and other random starts, 0 of 263 species and 2 of 32 saddles came out over 4 kJ/mol lower. The largest fall in a barrier was 41 kJ/mol (13%). The reaction enthalpies moved by a mean of 0.1 kJ/mol (0.04%). That leaves out 1 whose repeat hadn't ended.", "products_less_reactants": {"enthalpy_at_298_K_kJ_per_mol": {"ωB97M-V": 31.1, "PBE0-D3(BJ)": 34.7, "r²SCAN-D4": 26.2, "ωB97M(2)": 38.2, "CCSD(T)": 33.3, "ωB97M-V in PySCF": 34.8}, "agreement": "The 6 values agree on its sign. They span 12 kJ/mol, or 39% of ωB97M-V's.", "its_parts_kJ_per_mol": {"ωB97M-V electronic energy": 37.8, "spin–orbit shift": -0.4, "PBE0-D3(BJ) zero-point energy": -5.5, "heating to 298 K": -0.9}, "PBE0-D3(BJ)_entropy_at_298_K_J_per_mol_K": 137, "ωB97M-V_Gibbs_energy_at_1_bar_kJ_per_mol": {"298 K": -10, "500 K": -40, "700 K": -69}, "D3(BJ)_dispersion's_part_of_PBE0's_value_kJ_per_mol": 17.4}, "the_broken_bond_in_PBE0-D3(BJ)": {"ligand": "AsH3", "distances_Å": {"W–As": 3.007}, "bond_order": 0.23, "relaxed_force_constant_N_per_m": 30, "ligand's_intrinsic_charge_e": 0.12, "ligand's_Bader_charge_e": 0.11, "electronic_energy_to_part_the_unrelaxed_fragments_kJ_per_mol": 56, "their_relaxation_afterwards_kJ_per_mol": {"the rest": -11, "the ligand": -4}}, "ceilings_on_the_rate": {"method": "A rough ceiling, as no path was searched: the equilibrium constant, times the rate at which the two products would rejoin if every collision of hard spheres 5 Å across did so, and at most kT/h. A barrier to rejoining, a change of spin or the need to line up makes the real rate lower, perhaps by powers of ten. It's the forward rate alone, in the high-pressure limit, so a small molecule at a reactor's pressure can be far slower, and a surface far faster. The rates aren't checked against measurements, and an error of 10 kJ/mol changes one 8-fold at 300 °C. The methods share their entropies, whose error can be tenfold too, and isn't in the spread.", "200 °C": {"log10_of_the_rate_per_s": {"ωB97M-V": 13.0, "PBE0-D3(BJ)": 13.0, "r²SCAN-D4": 13.0, "ωB97M(2)": 12.8, "CCSD(T)": 13.0}, "spread_across_methods_in_powers_of_ten": 0.2, "at the cap that kT/h sets": ["ωB97M-V", "PBE0-D3(BJ)", "r²SCAN-D4", "CCSD(T)"]}, "300 °C": "In every method it's at the cap that kT/h sets, 10^13.1 per s, so the energies don't limit it.", "400 °C": "In every method it's at the cap that kT/h sets, 10^13.1 per s, so the energies don't limit it."}, "species": [{"species": "WOCl4(AsH3)", "name": "(arsine)tetrachlorooxotungsten", "formula": "H3AsCl4OW", "spin": "singlet", "starts_relaxed": {"by the learned potential": 32, "by DFT, until clearly higher": 3}, "in_PBE0-D3(BJ)": {"bonds_to_the_centre": [{"ligand": "O", "count": 1, "distances_Å": {"W–O": 1.668}, "bond_order": 1.97, "relaxed_force_constant_N_per_m": 976, "ligand's_intrinsic_charge_e": -0.4}, {"ligand": "Cl", "count": 4, "distances_Å": {"W–Cl": 2.3}, "bond_order": 0.85, "relaxed_force_constant_N_per_m": 214, "ligand's_intrinsic_charge_e": -0.3}, {"ligand": "AsH3", "count": 1, "distances_Å": {"W–As": 3.007}, "bond_order": 0.23, "relaxed_force_constant_N_per_m": 30, "ligand's_intrinsic_charge_e": 0.12}], "angles_degrees": {"As–W–Cl": [78, 79, 80, 81], "As–W–O": [178], "Cl–W–Cl": [88, 160], "Cl–W–O": [100]}, "centre's_charge_e": {"intrinsic": 1.49, "Bader": 2.66}, "dipole_moment_D": 3.32, "highest_filled_level_eV": -8.45, "orbital_gap_eV": 3.85, "zero_point_energy_kJ_per_mol": 86.0, "entropy_at_298_K_J_per_mol_K": 469, "strongest_harmonic_infrared_bands_[cm⁻¹,km/mol]": [[370, 286], [896, 125], [1075, 144], [2251, 86], [2276, 59]], "atoms_Å": "W 0.000 0.000 0.000; O 1.422 0.117 -0.864; Cl -1.496 -0.268 -1.726; Cl 0.808 0.214 2.141; Cl -0.093 -2.269 0.338; Cl -0.601 2.221 0.082; As -2.589 -0.124 1.524; H -3.273 -1.423 1.859; H -3.791 0.565 0.937; H -2.684 0.489 2.896"}}, {"species": "WOCl4", "name": "tetrachlorooxotungsten", "formula": "Cl4OW", "spin": "singlet", "starts_relaxed": {"by the learned potential": 16, "by DFT, until clearly higher": 3}, "in_PBE0-D3(BJ)": {"bonds_to_the_centre": [{"ligand": "O", "count": 1, "distances_Å": {"W–O": 1.662}, "bond_order": 1.98, "relaxed_force_constant_N_per_m": 1019, "ligand's_intrinsic_charge_e": -0.4}, {"ligand": "Cl", "count": 4, "distances_Å": {"W–Cl": 2.281}, "bond_order": 0.89, "relaxed_force_constant_N_per_m": 235, "ligand's_intrinsic_charge_e": -0.28}], "angles_degrees": {"Cl–W–Cl": [87, 152], "Cl–W–O": [104]}, "centre's_charge_e": {"intrinsic": 1.54, "Bader": 2.67}, "dipole_moment_D": 0.58, "highest_filled_level_eV": -8.94, "orbital_gap_eV": 4.01, "zero_point_energy_kJ_per_mol": 23.2, "entropy_at_298_K_J_per_mol_K": 383, "strongest_harmonic_infrared_bands_[cm⁻¹,km/mol]": [[154, 31], [264, 3], [391, 299], [411, 6], [1092, 89]], "atoms_Å": "W 0.000 0.000 0.000; O -0.677 -0.722 1.335; Cl -1.793 0.533 -1.306; Cl 0.365 -1.734 -1.436; Cl 2.242 -0.050 0.422; Cl 0.086 2.213 0.551"}}, {"species": "AsH3", "name": "arsine", "formula": "H3As", "smiles": "[AsH3]", "spin": "singlet"}], "run_times": ["search over shapes, conformers and spins, with the learned potential OrbMol-v2, 3 runs (4 to 10 atoms): 18 to 54 s each on 4 vCPUs (AMD EPYC).", "PBE0-D3(BJ) relaxations and vibrations, in our DFT code (10 atoms): 712 s on 8 vCPUs (AMD EPYC).", "single points in four functionals, with PBE0's charges and bond orders, in our DFT code (10 atoms): 139 s on 8 vCPUs (AMD EPYC).", "PBE0-D3(BJ) relaxations and vibrations, in our DFT code, 2 runs (4 to 6 atoms): 25 to 598 s each on 4 vCPUs (AMD EPYC).", "single points in four functionals, with PBE0's charges and bond orders, in our DFT code, 2 runs (4 to 6 atoms): 11 to 90 s each on 4 vCPUs (AMD EPYC).", "PBE0 single points without and with spin–orbit coupling, in our DFT code (10 atoms): 21 s on 8 vCPUs (AMD EPYC).", "CCSD(T) in a triple-zeta basis, and MP2 in a quadruple-zeta one, in our DFT code, 2 runs (6 to 10 atoms): 43 to 453 s each on 16 vCPUs (AMD EPYC).", "PBE0 single points without and with spin–orbit coupling, in our DFT code, 2 runs (4 to 6 atoms): 3 to 12 s each on 4 vCPUs (AMD EPYC).", "CCSD(T) in a triple-zeta basis, and MP2 in a quadruple-zeta one, in our DFT code (4 atoms): 5 s on 4 vCPUs (AMD EPYC).", "PBE0-D3(BJ) single points of the two unrelaxed fragments, in our DFT code (6 atoms): 24 s on 4 vCPUs (AMD EPYC)."]}